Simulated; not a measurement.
{"formula": "CaZn2Ti2O7", "space_group": "Imm2", "property": "Bader charges", "method": {"name": "r²SCAN, with Bader's analysis of the density", "program": "our DFT code", "known_error": "In our tests on over 100 crystals, our DFT code's and VASP's mean charges of an element differed by 0.01 e in the median, and by about 0.3 e at most, in perchlorates, where our DFT code's match a calculation with all the electrons."}, "notes": ["A Bader charge is not an oxidation state: in a salt it's usually smaller, and in an alloy it also counts how the atoms share the space.", "Our own script averages the atoms' charges, and gives any maximum of the density on a bond between two like atoms of a non-metal or metalloid to those atoms.", "The remaining notes are on the crystal's structure and ground state.", "In a wide-gap oxide of Ti, V, Nb, Ta, Mo or W, the gap in r²SCAN is typically 0 to 15% below the measured edge of absorption, by our tests."], "structure": {"cell": {"a": 3.569, "b": 16.103, "c": 4.915}, "sites": [["Ca", "2a", 0, 0, 0], ["Zn", "4d", 0, 0.2799, 0.4422], ["Ti", "4d", 0, 0.389, 0.939], ["O", "2b", 0, 0.5, 0.8087], ["O", "4d", 0, 0.1166, 0.3151], ["O", "4d", 0, 0.2665, 0.8498], ["O", "4d", 0, 0.3985, 0.3032]], "relaxed_in": "r²SCAN", "starting_structure": "a calculated one from the Alexandria database"}, "values": {"mean_charges_e": {"Ca": 1.63, "Zn": 1.32, "Ti": 2.28, "O": -1.26}, "mean_basin_volumes_Å3": {"Ca": 12.1, "Zn": 9.9, "Ti": 7.3, "O": 13.5}}, "ground_state": {"method": "r²SCAN", "program": "our DFT code", "energy_above_hull_meV_per_atom": 58, "magnetic_order": "none"}, "run_times": {"this_property": ["Our DFT code, r²SCAN single point with Bader charges (12 atoms, 288 k-points): 29 s on 4 vCPUs (AMD EPYC)."]}}